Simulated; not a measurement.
{"formula": "K2RaPtO4", "space_group": "I-4m2", "property": "band gap", "method": {"name": "HSE06, without phonons or spin–orbit coupling", "program": "dft", "known_error": "In our one test on a magnet of a 4d or 5d metal HSE06's gap was about 2 eV wider than the measured one, and in 44 magnetic insulators of 3d metals it missed by 0.7 eV on average."}, "notes": ["Whether the gap is direct is judged in the zone of the magnetic cell, which is twice as large as the crystal's primitive cell and folds its bands.", "HSE06 with spin–orbit coupling isn't set up here for magnets.", "Spin–orbit coupling, which is left out, may change this gap.", "The remaining notes are on the crystal's structure and ground state.", "Nearly all the compounds of Ra from which the hull is built are copies of like elements' compounds, so a missing competing phase is likelier than usual.", "The ground state's two gaps alone don't show whether spin–orbit coupling has inverted the bands.", "Without a U, r²SCAN can turn an insulating oxide or halide with moments into a metal.", "The magnetic orders were compared without spin–orbit coupling, which is strong on Pt, and can change which is lowest.", "r²SCAN can give a metal moments that are too large, or that the real one lacks, and can choose the wrong order."], "caution": "Some of these results are doubtful; see the notes after them.", "structure": {"cell": {"a": 6.353, "c": 7.205}, "sites": [["K", "2a", 0, 0, 0], ["K", "2c", 0, 0.5, 0.25], ["Ra", "2b", 0, 0, 0.5], ["Pt", "2d", 0, 0.5, 0.75], ["O", "8h", 0.2852, 0.7852, 0.25]], "relaxed_in": "r²SCAN", "starting_structure": "a guess, made by putting other elements into another crystal's structure, with its cell estimated from like compounds, by learned potentials and a fit to DFT's volumes"}, "values": {"band_gap_eV": 1.14, "gap_type": "direct", "least_direct_gap_eV": 1.14, "band_gap_with_spin_orbit_eV": null, "sizes_of_the_largest_moments_within_atomic_spheres_μB": {"Pt": 0.71, "O": 0.34}}, "ground_state": {"method": "r²SCAN", "program": "dft", "energy_above_hull_meV_per_atom": 0, "band_gap_eV": 0.0, "band_gap_with_spin_orbit_eV": 0.2, "magnetic_order": "antiferromagnetic", "kind_of_order_is_decided_in_this_method": false}, "notes_on_the_results": {"notes": ["HSE06 can hold up moments and open a false gap in a compound of a 4d or 5d metal that is really a metal, as many ruthenates and molybdates are.", "The structure was relaxed as a metal's, since r²SCAN leaves it no gap.", "The remaining notes are on the crystal's structure and ground state.", "The magnetic order is undecided, since the lowest states are too close to rank with confidence.", "In its magnetic order, a distortion strains the crystal by up to 1.3% and shifts atoms by up to 0.02 Å, which is averaged out in the structure that is given."]}, "run_times": {"this_property": ["HSE06 single point with band energies, 2 runs (16 atoms, 32 k-points, bands at 4 k-points, spin-polarised): 74 to 76 s each on 32 vCPUs (Intel Xeon)."]}}